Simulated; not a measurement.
{"subject": "A step of wet etching: the Si–H bond of Si(SiH₃)₂(OH)–H, attacked in water by H₂O₂, as an oxidant, with 3 further water molecules", "context": "The cluster is a free molecule that stands for one site of silicon, with no lattice to hold it. The etchant is met in peroxide baths. Clusters and etchants are crossed systematically, so this needn't be a workable etch, and one step's rate isn't a film's etch rate.", "cluster_smiles": "O[Si:1]([SiH3])([SiH3])[H:2]", "etchant_smiles": "[OH:3][OH:4]", "numbered_atoms": "1 is the centre, 2 leaves it, and 3 or an atom like it attacks, and parts from 4. Protons on N, O, S and halogens are free to move, so the names are of the starting forms.", "total_charge": 0, "method": {"search": "A learned potential (OrbMol-v2), with a correction for the solvent that we fitted to DFT, searched at random for the complexes, intermediates and saddles, with protons passing directly or by way of the other molecules. It kept only paths on which the named etchant breaks the named bond, though a water may bind the centre too, and which leave the cluster's other bonds whole. So an attack by another of the molecules, on another bond or on a capping group may be faster. Most of that search ran on a quicker network that we taught to copy the potential, which then refined the lowest. A further search sought only a 1,2-shift, in which the oxidant's O binds one end of the bond, and the other end moves on to it as the oxidant splits. All structures are closed shells, so no path by way of radicals, or of the solid's own electrons and holes, was searched.", "structures_and_vibrations": "B3LYP-D4 in PySCF, in a C-PCM continuum of water with SMD's radii (but at least 2 Å for metals), then converged the lowest candidates, followed each saddle downhill to both its ends by relaxations in short steps, and gave the vibrations, by differences of its forces. Its basis is def2-SVP on H to F, and def2-TZVP on heavier atoms without the main groups' f functions, with diffuse functions on N, chalcogens and halogens. Every structure, vibration and energy here is from DFT or beyond. ", "energies": "Final energies are single points by PySCF, in the def2-TZVPD basis with density fitting, in SMD's continuum of water at 25 °C, with SMD18's radii for Br and I and at least 2 Å for each metal. Elements past Kr have def2's scalar-relativistic core potentials, and there is no other relativity, no spin–orbit coupling and no counterpoise correction. The second continuum is C-PCM, with 1.2 times the van der Waals radii (1.32 Å for H, and at least 2.4 Å for metals) and no surface tensions. The values in a vacuum are on the same structures. There most ions with two or more negative charges don't bind their last electrons, which only the basis holds in. CCSD(T) is a composite estimate of its basis limit in a vacuum, with ωB97M-V's solvation energy added: Hartree–Fock in quadruple zeta, MP2's correlation extrapolated from triple and quadruple zeta (both by PySCF), and Psi4's DLPNO-CCSD(T) less its local MP2 in triple zeta, with its normal cut-offs, but for a tight one on pairs and looser ones on triples. The bases are jun-cc-pV(n+d)Z for H, B to F and Al to Cl, cc-pwCVnZ for the d block, and aug-cc-pwCVnZ less its highest diffuse shell for the heavier p block, with core potentials from Cu on. The d block's outer cores and the heavier p block's d shells are correlated, and other cores are frozen. On 14 small reactions of ours, the local approximation was 0.014 eV (0.6% of their mean size) from canonical CCSD(T) on average, and at most 0.04 eV (3%), and bound every complex a little too weakly.", "charges_and_bond_orders": "Charges, Wiberg's bond orders (both in intrinsic atomic orbitals) and frontier levels are ωB97M-V's in SMD. Atoms are numbered by their lines in that point's own structure, and angles are in degrees.", "free_energies": "A free energy adds to each method's energy the zero-point and thermal terms of a rigid rotor and harmonic oscillator, with Grimme's free-rotor entropy for soft modes, at 1 mol/L. Each state is the lowest arrangement that was found for it, with no symmetry number or entropy of conformers, so values are for one bond. Changes of conformer and of hydrogen bonds, the moves of protons away from an intermediate's centre or within the reactants' and products' complexes, and a metal's uptake of water are all taken to be fast.", "barriers_and_rates": "The barrier is the largest rise in free energy along the path, from the separate reactants, their complex, or any intermediate that is reached before that rise's top. B3LYP-D4, with estimated thermal terms, judges which minima off the path are so reached. But where such a minimum seemed deep enough to raise the barrier, and its way in lay within about 30 kJ/mol of that top, ωB97M-V at 25 °C settles it for all methods. Every method's barrier is along the path that is lowest by ωB97M-V, which needn't be its own lowest. Rates are Eyring's, with no tunnelling or recrossing. The continuum is that of pure water at 25 °C at every temperature, which is a rough stand-in for a hot or concentrated bath, and its own entropy is counted in the energy. Bringing molecules together costs a gas's entropy here, so a barrier from the separate reactants probably grows too fast with temperature, by roughly 15 kJ/mol in 100 K, and these rates give no reliable activation energy."}, "known_errors": "These calculations missed their check against measurements, in every method. On 31 measured rates of molecules in water, ωB97M-V's barriers are 13 kJ/mol (17%) off on average, which is over a hundredfold in rate. It orders 49 of 53 clearly different pairs of molecules' rates rightly, but its differences are about as far off as the measured ones are large. Against 19 etch rates of Si, Ge and their compounds, each taken as one site's barrier, it's 27 kJ/mol (30%) off, and orders only 16 of 21 clear pairs rightly, so it doesn't predict selectivities. Its 22 activation energies are 30 kJ/mol (51%) too low on average. No molecule tested an oxidation, fluoride's attack on Si, or any bond of Si or Ge but Si–O, and nothing tested HfO₂, ZrO₂, a low-k film or any III–V compound but AlN. For Si–Si and Si–H bonds, ωB97M-V's barriers are 4 kJ/mol (5%) off on average against five etch rates of silicon, in baths with no oxidant. In our oxidations by peroxides, ωB97M-V is on average 14 kJ/mol (about 12% of the barrier) above CCSD(T) at 100 highest saddles whose O–O is over 1.7 Å, by up to 49, but on average level with it at 292 shorter ones. So a barrier with a long O–O is probably too high, and its choice between two mechanisms with unlike O–O lengths is unreliable. The products' complex is the lowest oxidised form that was found, which may lie further steps beyond the last saddle. In our own tests, three new searches in place of the one, with an earlier and less thorough way of following them up, moved 102 barriers by 4 kJ/mol (6%) on average, 13 of them by over 10, and by at most 26. Converging and vibrating the structures again in a triple-zeta basis on every atom moved 21 smaller cases' barriers by 1.2 kJ/mol (1.4%) on average, and by at most 4. The forces leave out the grid's response. Adding it, on a finer grid, moved 34 structures' free energies by 0.3 kJ/mol on average (0.4% of a typical barrier), and by at most 3.", "separate_reactants": {"about": "The zero of every level is the cluster alone at 1 mol/L, and the etchant together with its waters at 1 mol/L, each in the continuum.", "cluster": {"centre": "Si2", "centre's_charge": 0.7, "centre's_neighbours": [{"atoms": "Si2–H6", "group": "H, which leaves", "length_ang": 1.486, "bond_order": 0.93, "charge": -0.14}, {"atoms": "Si2–O1", "group": "OH", "length_ang": 1.676, "bond_order": 0.74, "charge": -0.91, "hydrogen_bonds_accepted": 0, "angle_from_the_leaving_atom": 104}, {"atoms": "Si2–Si3", "group": "SiH₃", "length_ang": 2.355, "bond_order": 0.96, "charge": 0.35, "angle_from_the_leaving_atom": 110}, {"atoms": "Si2–Si4", "group": "SiH₃", "length_ang": 2.355, "bond_order": 0.96, "charge": 0.35, "angle_from_the_leaving_atom": 109}], "highest_filled_eV": -9.28, "lowest_empty_eV": 0.769}, "etchant_with_its_waters": {"molecules": "H₂O₂ + 3 H₂O", "highest_filled_eV": -10.452}}, "mechanism": "oxidation in several steps", "lowest_path_found": [{"point": "the reactants' complex", "molecules": "Si₃H₈O + H₂O₂ + 3 H₂O", "free_energy_at_25_C_kJ_per_mol": {"ωB97M-V": 23.3, "PBE0-D3(BJ)": 19.9, "r²SCAN-D4": 17.5, "LC-ωPBE-D3(BJ)": 24.2, "CCSD(T)": 27.7, "ωB97M-V in C-PCM": 25.0}, "energy_without_thermal_terms_by_ωB97M-V_kJ_per_mol": -37.3, "centre": "Si2", "centre's_charge": 0.68, "centre's_neighbours": [{"atoms": "Si2–H5", "group": "H, which leaves", "length_ang": 1.491, "bond_order": 0.91, "charge": -0.15}, {"atoms": "Si2–O1", "group": "OH", "length_ang": 1.67, "bond_order": 0.74, "charge": -0.9, "hydrogen_bonds_accepted": 1, "angle_from_the_leaving_atom": 109}, {"atoms": "Si2–Si3", "group": "SiH₃", "length_ang": 2.354, "bond_order": 0.97, "charge": 0.35, "angle_from_the_leaving_atom": 108}, {"atoms": "Si2–Si4", "group": "SiH₃", "length_ang": 2.353, "bond_order": 0.97, "charge": 0.35, "angle_from_the_leaving_atom": 109}]}, {"point": "saddle 1", "what": "Between the two ends of its descents, Si2–O7 forms and H22 moves from O7 to O9.", "unstable_mode_per_cm": "280i", "that_mode_mostly_changes": ["O7–H22", "O9–H22"], "free_energy_at_25_C_kJ_per_mol": {"ωB97M-V": 70.0, "PBE0-D3(BJ)": 66.0, "r²SCAN-D4": 55.0, "LC-ωPBE-D3(BJ)": 72.4, "CCSD(T)": 80.8, "ωB97M-V in C-PCM": 71.9}, "energy_without_thermal_terms_by_ωB97M-V_kJ_per_mol": 18.0, "note": "By ωB97M-V, with the thermal terms, it lies under a neighbouring minimum, and so is no barrier from that side.", "centre": "Si2", "centre's_charge": 0.73, "centre's_neighbours": [{"atoms": "Si2–H5", "group": "H, which leaves", "length_ang": 1.543, "bond_order": 0.78, "charge": -0.26}, {"atoms": "Si2–O1", "group": "OH", "length_ang": 1.723, "bond_order": 0.65, "charge": -0.86, "hydrogen_bonds_accepted": 1, "angle_from_the_leaving_atom": 93}, {"atoms": "Si2–Si3", "group": "SiH₃", "length_ang": 2.35, "bond_order": 0.94, "charge": 0.34, "angle_from_the_leaving_atom": 95}, {"atoms": "Si2–Si4", "group": "SiH₃", "length_ang": 2.356, "bond_order": 0.93, "charge": 0.33, "angle_from_the_leaving_atom": 92}, {"atoms": "Si2–O7", "group": "O(O)", "length_ang": 2.001, "bond_order": 0.32, "charge": -0.49, "hydrogen_bonds_accepted": 1, "angle_from_the_leaving_atom": 174}], "other_changing_bonds": [{"atoms": "O7–H22", "length_ang": 1.31, "bond_order": 0.33}, {"atoms": "O9–H22", "length_ang": 1.128, "bond_order": 0.51}], "other_imaginary_modes_counted_as_real_per_cm": ["3i"]}, {"point": "intermediate 1", "what": "an adduct", "molecules": "Si₃H₉O₃⁻ + H₃O⁺ + 2 H₂O", "free_energy_at_25_C_kJ_per_mol": {"ωB97M-V": 76.2, "PBE0-D3(BJ)": 71.9, "r²SCAN-D4": 60.7, "LC-ωPBE-D3(BJ)": 79.5, "CCSD(T)": 86.6, "ωB97M-V in C-PCM": 79.9}, "energy_without_thermal_terms_by_ωB97M-V_kJ_per_mol": 17.1, "centre": "Si2", "centre's_charge": 0.75, "centre's_neighbours": [{"atoms": "Si2–H5", "group": "H, which leaves", "length_ang": 1.55, "bond_order": 0.76, "charge": -0.27}, {"atoms": "Si2–O1", "group": "OH", "length_ang": 1.729, "bond_order": 0.64, "charge": -0.86, "hydrogen_bonds_accepted": 1, "angle_from_the_leaving_atom": 92}, {"atoms": "Si2–Si3", "group": "SiH₃", "length_ang": 2.352, "bond_order": 0.94, "charge": 0.33, "angle_from_the_leaving_atom": 94}, {"atoms": "Si2–Si4", "group": "SiH₃", "length_ang": 2.36, "bond_order": 0.92, "charge": 0.32, "angle_from_the_leaving_atom": 90}, {"atoms": "Si2–O7", "group": "O(O)", "length_ang": 1.929, "bond_order": 0.37, "charge": -0.51, "hydrogen_bonds_accepted": 1, "angle_from_the_leaving_atom": 173}]}, {"point": "saddle 2", "what": "Between the two ends of its descents, H5–O7 forms, Si2–H5 breaks, O6–O7 breaks and H20 moves from O9 to O6.", "unstable_mode_per_cm": "587i", "that_mode_mostly_changes": ["H5–O7", "O6–O7"], "free_energy_at_25_C_kJ_per_mol": {"ωB97M-V": 126.8, "PBE0-D3(BJ)": 107.7, "r²SCAN-D4": 71.3, "LC-ωPBE-D3(BJ)": 145.8, "CCSD(T)": 124.8, "ωB97M-V in C-PCM": 129.5}, "energy_without_thermal_terms_by_ωB97M-V_kJ_per_mol": 68.4, "centre": "Si2", "centre's_charge": 0.85, "centre's_neighbours": [{"atoms": "Si2–H5", "group": "H, which leaves", "length_ang": 1.611, "bond_order": 0.56, "charge": -0.19}, {"atoms": "Si2–O1", "group": "OH", "length_ang": 1.739, "bond_order": 0.58, "charge": -0.89, "hydrogen_bonds_accepted": 1, "angle_from_the_leaving_atom": 160}, {"atoms": "Si2–Si3", "group": "SiH₃", "length_ang": 2.353, "bond_order": 0.93, "charge": 0.32, "angle_from_the_leaving_atom": 93}, {"atoms": "Si2–Si4", "group": "SiH₃", "length_ang": 2.36, "bond_order": 0.92, "charge": 0.3, "angle_from_the_leaving_atom": 89}, {"atoms": "Si2–O7", "group": "O(O)", "length_ang": 1.741, "bond_order": 0.6, "charge": -0.55, "hydrogen_bonds_accepted": 1, "angle_from_the_leaving_atom": 64}], "other_changing_bonds": [{"atoms": "H5–O7", "length_ang": 1.784, "bond_order": 0.17}, {"atoms": "O6–O7", "length_ang": 1.66, "bond_order": 0.76}, {"atoms": "O6–H20", "length_ang": 1.49, "bond_order": 0.21}, {"atoms": "O9–H20", "length_ang": 1.045, "bond_order": 0.62}]}, {"point": "the products' complex", "molecules": "Si₃H₈O₂ + 4 H₂O", "free_energy_at_25_C_kJ_per_mol": {"ωB97M-V": -419.1, "PBE0-D3(BJ)": -416.9, "r²SCAN-D4": -420.4, "LC-ωPBE-D3(BJ)": -419.9, "CCSD(T)": -425.8, "ωB97M-V in C-PCM": -421.0}, "energy_without_thermal_terms_by_ωB97M-V_kJ_per_mol": -481.4, "centre": "Si2", "centre's_charge": 1.03, "centre's_neighbours": [{"atoms": "Si2–H5", "group": "H(O), which leaves", "length_ang": 2.285, "bond_order": 0, "charge": 0.38}, {"atoms": "Si2–O1", "group": "OH", "length_ang": 1.665, "bond_order": 0.75, "charge": -0.9, "hydrogen_bonds_accepted": 1}, {"atoms": "Si2–Si3", "group": "SiH₃", "length_ang": 2.354, "bond_order": 0.94, "charge": 0.34}, {"atoms": "Si2–Si4", "group": "SiH₃", "length_ang": 2.354, "bond_order": 0.94, "charge": 0.34}, {"atoms": "Si2–O6", "group": "OH", "length_ang": 1.665, "bond_order": 0.75, "charge": -0.9, "hydrogen_bonds_accepted": 1}]}], "barrier": {"at_25_C_kJ_per_mol": {"ωB97M-V": 126.8, "PBE0-D3(BJ)": 107.7, "r²SCAN-D4": 71.3, "LC-ωPBE-D3(BJ)": 145.8, "CCSD(T)": 124.8, "ωB97M-V in C-PCM": 129.5}, "range_over_the_methods_kJ_per_mol": 74.5, "that_range_as_percent_of_ωB97M-V's_barrier": 59, "by_ωB97M-V_it_runs": "from the separate reactants to saddle 2", "its_parts_by_ωB97M-V_kJ_per_mol": {"energy_in_a_vacuum": 24.7, "the_continuum": 43.7, "zero_point_energy": 0.9, "thermal_enthalpy": -4.4, "minus_T_times_entropy": 61.9}, "the_same_rise_by_the_structures'_B3LYP-D4_kJ_per_mol": 113.0}, "rates": [{"celsius": 25, "barrier_by_ωB97M-V_kJ_per_mol": 126.8, "log10_of_the_rate_per_second_with_1_mol_per_L_of_etchant": {"ωB97M-V": -9.4, "PBE0-D3(BJ)": -6.1, "r²SCAN-D4": 0.3, "LC-ωPBE-D3(BJ)": -12.7, "CCSD(T)": -9.1, "ωB97M-V in C-PCM": -9.9}, "log10_of_the_dilute_rate_constant_from_the_separate_reactants_by_ωB97M-V_L_per_mol_s": -9.4}, {"celsius": 80, "barrier_by_ωB97M-V_kJ_per_mol": 138.5, "log10_of_the_rate_per_second_with_1_mol_per_L_of_etchant": {"ωB97M-V": -7.6, "PBE0-D3(BJ)": -4.8, "r²SCAN-D4": 0.6, "LC-ωPBE-D3(BJ)": -10.4, "CCSD(T)": -7.3, "ωB97M-V in C-PCM": -8.0}}], "another_path": {"mechanism": "oxidation in one step", "points": ["the reactants' complex", {"point": "saddle 3", "what": "Between the two ends of its descents, Si2–O7 forms, H5–O7 forms, Si2–H5 breaks, O6–O7 breaks, H19 moves from O7 to O8, H20 moves from O8 to O9 and H22 moves from O9 to O6.", "unstable_mode_per_cm": "893i", "that_mode_mostly_changes": ["H5–O7", "Si2–H5"], "free_energy_at_25_C_kJ_per_mol": {"ωB97M-V": 166.4, "PBE0-D3(BJ)": 127.5, "r²SCAN-D4": 84.9, "LC-ωPBE-D3(BJ)": 189.6, "CCSD(T)": 141.4, "ωB97M-V in C-PCM": 166.8}, "energy_without_thermal_terms_by_ωB97M-V_kJ_per_mol": 120.8, "centre": "Si2", "centre's_charge": 0.73, "centre's_neighbours": [{"atoms": "Si2–H5", "group": "H, which leaves", "length_ang": 1.627, "bond_order": 0.55, "charge": -0.02}, {"atoms": "Si2–O1", "group": "OH", "length_ang": 1.642, "bond_order": 0.82, "charge": -0.91, "hydrogen_bonds_accepted": 0, "angle_from_the_leaving_atom": 109}, {"atoms": "Si2–Si3", "group": "SiH₃", "length_ang": 2.357, "bond_order": 0.94, "charge": 0.37, "angle_from_the_leaving_atom": 103}, {"atoms": "Si2–Si4", "group": "SiH₃", "length_ang": 2.352, "bond_order": 0.96, "charge": 0.41, "angle_from_the_leaving_atom": 103}, {"atoms": "Si2–O7", "group": "OH(O)", "length_ang": 2.92, "bond_order": 0.1, "charge": -0.47, "hydrogen_bonds_accepted": 0, "angle_from_the_leaving_atom": 9}], "other_changing_bonds": [{"atoms": "H5–O7", "length_ang": 1.336, "bond_order": 0.33}, {"atoms": "O6–O7", "length_ang": 1.806, "bond_order": 0.6}]}, "the products' complex"], "barrier_at_25_C_kJ_per_mol": {"ωB97M-V": 166.4, "PBE0-D3(BJ)": 127.5, "r²SCAN-D4": 84.9, "LC-ωPBE-D3(BJ)": 189.6, "CCSD(T)": 141.4, "ωB97M-V in C-PCM": 166.8}}, "net_reaction": {"about": "That bond's reaction with the neutral reagent, between separate molecules in the continuum with no explicit water, each at 1 mol/L but for water, which is pure. The path's own products may differ from these, as by taking up water. Against eight measured equilibria, ωB97M-V's net reactions are 28 kJ/mol (109%) too favourable for the four in which HF replaces a borate's OH, and 6 (47%) off on average for the rest.", "smiles": "OO + O[SiH]([SiH3])[SiH3] >> O + O[Si](O)([SiH3])[SiH3]", "free_energy_at_25_C_kJ_per_mol": {"ωB97M-V": -431.0, "PBE0-D3(BJ)": -423.0, "r²SCAN-D4": -425.9, "LC-ωPBE-D3(BJ)": -431.2, "CCSD(T)": -441.7, "ωB97M-V in C-PCM": -428.7}, "energy_without_thermal_terms_by_ωB97M-V_kJ_per_mol": -449.5}, "other_saddles_or_held_points": {"about": "These are the structures' own B3LYP-D4 energies, with no thermal terms, above the reactants' complex. None is on the paths above.", "list": [{"between": ["the reactants' complex", "an adduct"], "is_a_saddle": true, "energy_kJ_per_mol": 79.7, "changing_bonds_ang": ["O–H 1.56", "Si–O 1.90", "O–H 1.56", "O–H 1.02", "O–H 1.19", "O–H 1.23", "O–H 1.03"]}, {"between": ["the products' complex", "an adduct"], "is_a_saddle": true, "energy_kJ_per_mol": 93.7, "changing_bonds_ang": ["Si–H 1.60", "H–O 1.72", "O–O 1.71"]}]}, "starts_in_the_search": 12191, "series": ["Si–H, with OH or SiH₃ on the centre, in which what changes is the number of SiH₃ groups on the centre", "M(OH)–H with two M′H₃ groups, in which what changes is the elements M and M′", "Si(SiH₃)(OH)R–H, in which what changes is the group R on the centre", "Si(SiH₃)₂(OH)–H with each etchant"], "structures_ang": {"the separate cluster": ["O -0.884 -1.201 -1.616", "Si -0.354 0.138 -0.758", "Si -1.498 0.364 1.288", "Si 1.972 0.069 -0.392", "H -0.777 -2.074 -1.207", "H -0.682 1.289 -1.640", "H -1.045 1.600 1.982", "H -2.969 0.446 1.080", "H -1.213 -0.800 2.169", "H 2.719 -0.046 -1.674", "H 2.406 1.311 0.303", "H 2.326 -1.096 0.463"], "the reactants' complex": ["O 0.703 -0.210 1.238", "Si 1.054 -1.677 0.520", "Si -0.880 -2.860 -0.115", "Si 2.424 -1.293 -1.354", "H 1.810 -2.513 1.496", "O -2.649 0.359 0.506", "O -1.814 0.614 1.652", "O 0.898 2.169 -0.102", "O -1.231 3.194 1.324", "O -1.085 0.964 -1.598", "H -0.249 0.022 1.419", "H -0.469 -4.233 -0.517", "H -1.852 -2.966 1.005", "H -1.552 -2.217 -1.273", "H 1.652 -0.614 -2.430", "H 3.590 -0.437 -1.004", "H 2.929 -2.589 -1.881", "H -2.041 0.523 -0.273", "H -1.680 1.608 1.628", "H 1.053 1.348 0.421", "H 1.770 2.512 -0.347", "H -0.961 3.674 2.122", "H -0.395 3.006 0.836", "H -0.304 1.422 -1.208", "H -0.722 0.195 -2.063"], "saddle 1": ["O 1.290 -0.001 -1.544", "Si -0.154 -0.888 -1.233", "Si -0.093 -3.237 -1.292", "Si -2.120 0.059 -0.344", "H -0.661 -0.732 -2.681", "O 1.933 -1.383 0.679", "O 0.565 -0.893 0.635", "O 1.667 2.423 -0.318", "O 0.861 1.203 1.839", "O -1.354 2.212 2.870", "H 1.461 0.111 -2.491", "H -1.341 -3.730 -1.947", "H 1.039 -3.724 -2.135", "H 0.017 -3.926 0.024", "H -3.270 -0.593 -1.035", "H -2.350 -0.075 1.122", "H -2.191 1.515 -0.662", "H 2.334 -0.894 -0.070", "H 1.594 1.582 -0.836", "H 2.609 2.653 -0.329", "H 1.190 1.806 1.098", "H 0.663 0.226 1.309", "H 0.006 1.589 2.202", "H -2.108 1.633 2.672", "H -1.588 3.064 2.466"], "intermediate 1": ["O 1.380 -0.071 -1.516", "Si -0.075 -0.935 -1.164", "Si -0.066 -3.285 -1.267", "Si -2.057 0.044 -0.336", "H -0.589 -0.774 -2.618", "O 1.952 -1.432 0.737", "O 0.591 -0.915 0.645", "O 1.762 2.363 -0.337", "O 0.930 1.247 1.827", "O -1.246 2.226 2.889", "H 1.542 0.017 -2.467", "H -1.343 -3.742 -1.893", "H 1.026 -3.784 -2.155", "H 0.069 -4.009 0.029", "H -3.200 -0.629 -1.019", "H -2.325 -0.017 1.130", "H -2.119 1.485 -0.719", "H 2.387 -0.951 0.002", "H 1.638 1.526 -0.856", "H 1.150 3.003 -0.731", "H 1.241 1.825 1.046", "H 0.718 0.309 1.365", "H 0.078 1.638 2.208", "H -2.020 1.722 2.587", "H -1.425 3.140 2.614"], "saddle 2": ["O -1.511 -0.023 -0.579", "Si 0.073 -0.605 -0.996", "Si -0.359 -2.153 -2.715", "Si 0.898 1.439 -1.840", "H 1.592 -1.113 -0.818", "O -0.781 -1.389 1.646", "O 0.464 -1.300 0.551", "O -1.454 2.245 0.873", "O -0.365 0.857 2.722", "O 2.101 0.493 2.002", "H -2.007 -0.615 0.012", "H -0.543 -3.531 -2.170", "H 0.789 -2.218 -3.665", "H -1.577 -1.851 -3.523", "H 1.930 1.155 -2.879", "H 1.579 2.227 -0.771", "H -0.112 2.347 -2.460", "H -0.452 -2.138 2.172", "H -0.805 1.502 2.049", "H -0.605 -0.095 2.365", "H -2.343 2.580 1.070", "H 0.636 0.888 2.562", "H 1.757 -0.252 1.459", "H 2.678 0.085 2.666", "H -1.583 1.466 0.266"], "the products' complex": ["O -1.124 -0.671 0.379", "Si -0.466 0.406 -0.706", "Si -0.594 -0.437 -2.900", "Si -1.621 2.424 -0.339", "H 1.401 1.004 0.468", "O 1.162 0.596 -0.413", "O 2.435 -1.897 -0.436", "O -0.547 0.133 2.991", "O 0.036 -3.078 0.197", "O 1.604 1.556 2.049", "H -0.778 -1.608 0.327", "H 0.165 -1.711 -3.016", "H -2.011 -0.696 -3.269", "H -0.028 0.539 -3.870", "H -3.067 2.264 -0.650", "H -1.071 3.498 -1.207", "H -1.489 2.850 1.081", "H 2.100 -0.971 -0.421", "H 3.081 -1.944 0.285", "H -0.856 -0.193 2.114", "H -1.280 0.670 3.330", "H -0.266 -3.597 -0.564", "H 0.945 -2.769 -0.044", "H 0.834 1.123 2.496", "H 1.436 2.508 2.116"], "saddle 3": ["O -1.322 0.180 1.968", "Si 0.226 -0.333 1.773", "Si 1.803 1.402 1.528", "Si 0.710 -1.991 3.370", "H 0.338 -1.148 0.369", "O -0.052 -2.046 -2.614", "O 0.152 -1.477 -0.912", "O -0.395 1.106 -1.637", "O -1.204 -0.012 -3.954", "O -2.067 2.082 0.284", "H -1.659 0.917 1.376", "H 3.125 0.797 1.225", "H 1.898 2.185 2.787", "H 1.407 2.306 0.419", "H 0.695 -1.399 4.733", "H 2.060 -2.539 3.083", "H -0.299 -3.078 3.292", "H 0.896 -2.163 -2.794", "H -0.017 -0.529 -1.184", "H -0.705 0.895 -2.556", "H 0.400 1.652 -1.741", "H -0.751 -0.809 -3.562", "H -0.708 0.197 -4.760", "H -1.537 1.796 -0.502", "H -2.994 2.010 0.011"]}, "run_times": ["search by a learned potential (OrbMol-v2) plus a model of solvation, 2 runs (25 atoms): 289 to 699 s each on 32 vCPUs (AMD EPYC, Intel Xeon).", "convergence of saddles, with the descents to their ends, by B3LYP-D4 in C-PCM water, in PySCF, 6 runs (25 atoms): 556 to 1,124 s each on 8 vCPUs (AMD EPYC, Intel Xeon).", "relaxation of the lowest candidates by B3LYP-D4 in C-PCM water, in PySCF, 4 runs (25 atoms): 126 to 443 s each on 8 vCPUs (AMD EPYC, Intel Xeon).", "vibrations by B3LYP-D4 in C-PCM water, in PySCF, 8 runs (25 atoms): 589 to 1,282 s each on 16 vCPUs (AMD EPYC, Intel Xeon).", "def2-TZVPD single points in PySCF, in four functionals in SMD water, and in ωB97M-V also in C-PCM and a vacuum, 13 runs (3 to 25 atoms): 18 to 864 s each on 4 vCPUs (AMD EPYC, Intel Xeon).", "search by a learned potential (OrbMol-v2) plus a model of solvation, 4 runs (12 to 13 atoms): 17 to 167 s each on 16 vCPUs (AMD EPYC).", "relaxation of the lowest candidates by B3LYP-D4 in C-PCM water, in PySCF, 5 runs (3 to 13 atoms): 17 to 130 s each on 4 vCPUs (AMD EPYC).", "vibrations by B3LYP-D4 in C-PCM water, in PySCF, 5 runs (3 to 13 atoms): 7 to 368 s each on 4 vCPUs (AMD EPYC, Intel Xeon).", "search by a learned potential (OrbMol-v2) plus a model of solvation, 2 runs (3 to 4 atoms): 10 to 60 s each on 4 vCPUs (AMD EPYC)."]}